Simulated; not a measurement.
{"material": "amorphous Fe₆₆Co₂₃P₁₁", "nominal_atomic_percent": {"Co": 23.0, "Fe": 66.0, "P": 11.0}, "how_its_cells_were_made": "The learned potential PET-OMat-S 1.0 cooled 4 melts of about 100 atoms (starting temperature 1600 to 2000 K) at 18 to 22 K/ps, with its pressure corrected to DFT's, to 45% of their starting temperature, and then to 300 K in a few ps. VASP, in r²SCAN at one k-point, with collinear spin from a ferromagnetic start, then relaxed each glass's atoms and volume at 0 K. So fast a quench leaves more disorder than a real glass has, and the composition may really crystallise or unmix.", "cell": "Number 1 of 4. One cell's values scatter about the glass's.", "atoms_in_the_cell": {"Co": 23, "Fe": 66, "P": 11}, "structure": {"method": "A learned potential's quench, relaxed in r²SCAN by VASP.", "cubic_cell_side_angstrom": 10.546, "positions_angstrom": {"Co": [[6.06, 1.25, 9.95], [0.76, 8.59, 1.25], [3.32, 4.79, 9.63], [3.84, 7.25, 3.47], [5.03, 8.46, 7.61], [2.73, 4.76, 3.55], [5.27, 3.6, 8.69], [8.63, 4.06, 1.37], [0.44, 7.58, 7.06], [8.96, 6.95, 5.65], [4.38, 10.17, 9.37], [6.3, 4.77, 1.62], [0.49, 1.25, 8.9], [8.64, 1.91, 10.32], [4.65, 3.48, 2.66], [6.13, 6.6, 6.32], [6.23, 0.03, 7.67], [7.84, 8.24, 2.1], [7.35, 8.62, 6.88], [10.0, 7.27, 3.23], [1.3, 5.06, 0.02], [5.57, 5.56, 10.06], [8.36, 9.16, 4.59]], "Fe": [[6.01, 10.01, 5.32], [2.21, 7.26, 10.34], [7.11, 3.49, 3.73], [9.61, 9.7, 2.52], [2.46, 8.08, 5.75], [1.49, 10.46, 2.68], [9.39, 1.9, 2.24], [8.05, 5.93, 2.82], [8.38, 0.66, 6.33], [4.42, 6.09, 7.95], [5.4, 1.33, 3.39], [7.71, 0.63, 3.6], [4.64, 7.7, 9.98], [2.2, 10.19, 0.01], [1.58, 4.04, 5.7], [9.0, 8.79, 0.12], [0.2, 2.95, 0.27], [0.13, 4.72, 2.29], [3.65, 9.83, 3.89], [7.17, 3.71, 10.1], [0.75, 2.75, 3.69], [7.64, 0.09, 1.03], [10.05, 5.15, 7.04], [0.21, 8.83, 4.94], [7.08, 2.23, 8.02], [3.62, 10.01, 6.6], [7.5, 4.99, 8.06], [4.14, 0.8, 1.31], [9.97, 6.66, 0.89], [6.74, 7.56, 4.22], [1.75, 6.46, 2.12], [3.42, 3.92, 7.37], [2.03, 5.94, 7.39], [6.4, 1.9, 5.6], [1.1, 3.78, 8.42], [10.33, 0.31, 0.47], [10.49, 2.32, 6.3], [3.9, 5.64, 1.36], [1.0, 6.27, 4.83], [2.65, 8.39, 8.29], [10.15, 0.51, 4.46], [9.7, 4.61, 4.53], [3.42, 8.65, 1.55], [8.2, 3.52, 6.27], [5.75, 7.17, 1.77], [7.65, 6.37, 0.16], [0.71, 10.28, 6.95], [2.87, 2.25, 9.64], [5.81, 9.47, 2.9], [2.47, 3.63, 1.42], [6.87, 9.09, 9.51], [6.75, 2.29, 1.62], [4.59, 1.67, 7.55], [5.78, 4.21, 6.42], [9.35, 2.92, 8.34], [8.77, 10.54, 8.79], [2.2, 1.94, 7.0], [0.44, 8.96, 9.26], [1.84, 0.7, 5.03], [2.96, 1.89, 3.25], [4.77, 3.23, 0.38], [9.44, 4.84, 9.77], [5.42, 5.43, 3.82], [4.09, 3.33, 5.05], [8.88, 7.35, 8.61], [3.63, 5.74, 5.56]], "P": [[1.71, 1.56, 1.21], [7.48, 5.36, 5.1], [4.73, 8.06, 5.39], [6.56, 7.05, 8.52], [0.41, 6.49, 9.01], [9.4, 9.04, 6.86], [8.95, 2.36, 4.53], [5.51, 9.53, 0.68], [2.47, 0.2, 8.4], [1.77, 8.32, 3.4], [4.14, 1.13, 5.24]]}}, "density": {"method": "The volume that VASP's r²SCAN gave after the learned potential's quench.", "known_error": "Against 31 measured amorphous metals it was 3% high on average, and its root-mean-square error in a change was 9%.", "g_per_cm3": 7.62}}